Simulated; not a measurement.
{"formula": "SrF4", "space_group": "C2/m", "property": "spin–orbit splittings at the band edges", "method": {"name": "r²SCAN with spin–orbit coupling", "program": "dft", "known_error": "In our tests on 11 semiconductors with no atom heavier than tellurium, r²SCAN's split-off energies were typically 5% under the measured ones (in Carrier and Wei, arXiv:cond-mat/0403409), while its gaps are usually too narrow, and its spin splittings have had only one test against measurement (Sakano et al., arXiv:1205.3005)."}, "notes": ["The bands, and so the gap, were made self-consistent with spin–orbit coupling, with no atom moved.", "The crystal has an inversion, which with time reversal keeps every level twofold, so no band's spins are split.", "Coordinates of k are in the reciprocal axes of the conventional cell.", "The remaining notes are on the crystal's structure and ground state.", "The gap of a halide in r²SCAN is typically 25 to 35% too narrow, by our tests."], "values": {"r²SCAN_gap_without_the_coupling_eV": 2.47, "r²SCAN_gap_with_the_coupling_eV": 2.46, "valence_top_at": "zone-boundary point k = (0, 0, 0.5)", "conduction_bottom_at": "near k = (0.36, 0, −0.28)", "valence_spin_splitting_meV": 0, "valence_spin_splitting_coefficient_α_eV_Å": 0, "conduction_spin_splitting_meV": 0, "conduction_spin_splitting_coefficient_α_eV_Å": 0}, "structure": {"cell": {"a": 7.038, "b": 4.04, "c": 5.412, "beta": 116.79}, "sites": [["Sr", "2a", 0, 0, 0], ["F", "4i", 0.2731, 0, 0.8331], ["F", "4i", 0.4336, 0, 0.5798]], "relaxed_in": "r²SCAN", "starting_structure": "a calculated one from the Open Quantum Materials Database"}, "ground_state": {"method": "r²SCAN", "program": "dft", "energy_above_hull_meV_per_atom": 78, "magnetic_order": "none"}, "notes_on_the_results": {"notes": ["Without the coupling, neither edge is a threefold level that lies clear of the other bands, so no split-off energy is given.", "The remaining notes are on the crystal's structure and ground state.", "The crystal's relaxation began in space group P-1 with 10 atoms in the primitive cell, and ended within 0.03 Å of the higher symmetry of space group C2/m."]}, "run_times": {"this_property": ["r²SCAN+SOC single point with band energies (5 atoms, 144 k-points, with a search for the band edges over many further k-points): 9 s on 16 vCPUs (AMD EPYC)."]}}